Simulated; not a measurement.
{"formula": "V2IrC", "space_group": "R-3m", "property": "electric field gradients and quadrupole couplings", "method": {"name": "r²SCAN", "program": "dft", "known_error": "These runs use's own PAW data, which differ from the ground state's."}, "notes": ["The gradients are for atoms at rest. Vzz is the tensor's principal value of largest size. A coupling is the size of eQVzz/h, for the isotope's tabulated quadrupole moment Q (Stone, IAEA, INDC(NDS)-0833, 2021).", "Spin–orbit coupling is left out, which can move the gradients at and beside Ir. In our tests it moved some heavy elements' by next to nothing, and Bi's in Bi₂Se₃ by over half."], "caution": "Some of these results are doubtful; see the notes after them.", "values": {"sites": {"V": {"Vzz_1e21_V_per_m2": -0.05, "asymmetry": 0.0, "isotope": "51V", "quadrupole_coupling_size_MHz": 0.063, "highest_NQR_line_MHz": 0.014}, "Ir": {"Vzz_1e21_V_per_m2": -13.2, "asymmetry": 0.0, "Vzz_axis": "along c", "isotope": "191Ir", "quadrupole_coupling_size_MHz": 260, "highest_NQR_line_MHz": 130}, "C": {"Vzz_1e21_V_per_m2": 0.1, "asymmetry": 0.0}}}, "structure": {"cell": {"a": 2.838, "c": 19.632}, "sites": [["V", "6c", 0, 0, 0.2244], ["Ir", "3a", 0, 0, 0], ["C", "3b", 0, 0, 0.5]], "relaxed_in": "r²SCAN", "starting_structure": "a calculated one from the Alexandria database"}, "ground_state": {"method": "r²SCAN", "program": "dft", "energy_above_hull_meV_per_atom": 33, "magnetic_order": "none"}, "notes_on_the_results": {"notes": ["By Löwdin's projections in the DFT code, Ir's d orbitals hold 7.91 electrons, and dxy + dx²−y² − (dxz + dyz)/2 − dz² is −0.11, with z along the axis of Vzz. These counts move charge from anions to cations, so they compare only between sites with like neighbours, and to about 0.03 electron. A positive imbalance makes Vzz more positive, but uneven p orbitals, which aren't counted, often outweigh it.", "The gradient at Ir is less sure than the known error says.", "At V and C, a coarser mesh of k-points may change the gradient by up to a quarter, or by 0.04 × 10²¹ V/m² where it is small."]}, "run_times": {"this_property": ["r²SCAN single point with electric field gradients (4 atoms, 25,600 k-points): 2.8 min on 4 vCPUs (Intel Xeon).", "r²SCAN single point with electric field gradients on a coarser k-mesh as a check (4 atoms, 10,800 k-points): 64 s on 4 vCPUs (Intel Xeon).", "r²SCAN single point (4 atoms, 5,488 k-points): 34 s on 4 vCPUs (Intel Xeon).", "Together these used 18 vCPU-minutes."]}}